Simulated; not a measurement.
{"formula": "Na2B29", "space_group": "Imm2", "property": "Bader charges", "method": {"name": "r²SCAN, with Bader's analysis of the density", "program": "our DFT code", "known_error": "In our tests on over 100 crystals, our DFT code's and VASP's mean charges of an element differed by 0.01 e in the median, and by about 0.3 e at most, in perchlorates, where our DFT code's match a calculation with all the electrons."}, "notes": ["Sites are numbered by element in the order of the structure's list, and are given only where an element's atoms differ by 0.05 e or more.", "A Bader charge is not an oxidation state: in a salt it's usually smaller, and in an alloy it also counts how the atoms share the space.", "Our own script averages the atoms' charges, and gives any maximum of the density on a bond between two like atoms of a non-metal or metalloid to those atoms.", "Electrons between the atoms, as in an electride, count as an atom's unless the density has a maximum there."], "values": {"mean_charges_e": {"Na": 0.86, "B": -0.06}, "charges_of_unlike_sites_e": {"B1": -1.37, "B2": 0.01, "B3": 0.45, "B4": -0.11, "B5": -0.06, "B6": 0.05, "B7": -0.01, "B8": -0.03, "B9": -0.07, "B10": -0.11, "B11": -0.05}, "mean_basin_volumes_Å3": {"Na": 7.6, "B": 8.1}}, "structure": {"cell": {"a": 5.809, "b": 10.323, "c": 8.309}, "sites": [["Na", "2a", 0, 0, 0], ["Na", "2b", 0, 0.5, 0.3045], ["B", "2a", 0, 0, 0.4158], ["B", "4d", 0, 0.0838, 0.7005], ["B", "4d", 0, 0.1013, 0.2719], ["B", "4d", 0, 0.1536, 0.5022], ["B", "4d", 0, 0.3463, 0.8242], ["B", "4d", 0, 0.3712, 0.0269], ["B", "4d", 0, 0.416, 0.6234], ["B", "8e", 0.1603, 0.3033, 0.4958], ["B", "8e", 0.1616, 0.1964, 0.8241], ["B", "8e", 0.2471, 0.169, 0.6201], ["B", "8e", 0.2467, 0.3293, 0.7002]], "relaxed_in": "r²SCAN", "starting_structure": "a measured one from the Crystallography Open Database"}, "ground_state": {"method": "r²SCAN", "program": "our DFT code", "energy_above_hull_meV_per_atom": 60, "magnetic_order": "none"}, "notes_on_the_results": {"notes": ["The remaining notes are on the crystal's structure and ground state.", "The crystal's relaxation began in space group Cm with 31 atoms in the primitive cell, and ended within 0.03 Å of the higher symmetry of space group Imm2."]}, "run_times": {"this_property": ["Our DFT code, r²SCAN single point with Bader charges (31 atoms, 360 k-points): 32 s on 16 vCPUs (AMD EPYC)."]}}